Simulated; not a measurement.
{"formula": "Au4AlP10", "space_group": "R3m", "property": "Mössbauer parameters", "of": {"nucleus": "197Au"}, "method": {"name": "r²SCAN", "program": "dft", "known_error": "Those of linear gold(I) were 11 to 38% too small, and those of square-planar gold(III) up to 1.9 mm/s off, most of all where the measured one is near zero."}, "notes": ["Spin–orbit coupling is left out, which can move the gradients at and beside Au. In our tests it moved some heavy elements' by next to nothing, and Bi's in Bi₂Se₃ by over half."], "structure": {"cell": {"a": 7.303, "c": 18.31}, "sites": [["Au", "3a", 0, 0, 0], ["Au", "9b", 0.1273, 0.8727, 0.4696], ["Al", "3a", 0, 0, 0.5861], ["P", "3a", 0, 0, 0.1285], ["P", "9b", 0.1637, 0.8363, 0.3285], ["P", "9b", 0.1693, 0.8307, 0.8335], ["P", "9b", 0.1739, 0.8261, 0.953]], "relaxed_in": "r²SCAN", "starting_structure": "a guess, made by putting other elements into another crystal's structure, and relaxing or resizing it with learned potentials"}, "values": {"sites": {"Au1": {"isomer_shift_mm_per_s": null, "quadrupole_splitting_mm_per_s": -0.23, "Vzz_1e21_V_per_m2": -2.16, "asymmetry": 0, "Vzz_axis": "along c (towards a neighbouring P)"}, "Au2": {"isomer_shift_mm_per_s": null, "quadrupole_splitting_mm_per_s": -1.39, "Vzz_1e21_V_per_m2": -12.5, "asymmetry": 0.52, "Vzz_axis": "at 54° to its shortest bond (to P)"}}}, "ground_state": {"method": "r²SCAN", "program": "dft", "energy_above_hull_meV_per_atom": 36, "magnetic_order": "none"}, "notes_on_the_results": {"notes": ["The parameters are for atoms at rest. Velocities are for the γ ray of 77.3 keV. The splitting has the sign of eQVzz, for the ground level's tabulated quadrupole moment Q of +547 mb (Stone, IAEA, INDC(NDS)-0833, 2021). A site's number counts its element's sites in the structure's order.", "At Au1 the isomer shift comes out as +2.01 mm/s.", "At Au2 the isomer shift comes out as +1.48 mm/s.", "By Löwdin's projections in the DFT code, Au1's d orbitals hold 9.59 electrons, and dxy + dx²−y² − (dxz + dyz)/2 − dz² is 0.00, with z along the axis of Vzz; Au2's d orbitals hold 9.59 electrons, and dxy + dx²−y² − (dxz + dyz)/2 − dz² is +0.01, with z along the axis of Vzz. These counts move charge from anions to cations, so they compare only between sites with like neighbours, and to about 0.03 electron. A positive imbalance makes Vzz more positive, but uneven p orbitals, which aren't counted, often outweigh it.", "The isomer shift is against a source in Pt, from the density at the nucleus by a straight line that is fitted to the measured shifts of 12 sites. It misses those by nearly a fifth of their range, so the shift isn't given as a value."]}, "run_times": {"this_property": ["r²SCAN single point with electric field gradients (15 atoms, 9×9×9 k-mesh): 94 s on 4 vCPUs (Intel Xeon).", "r²SCAN single point with electric field gradients on a coarser k-mesh as a check (15 atoms, 7×7×7 k-mesh): 29 s on 4 vCPUs (Intel Xeon).", "r²SCAN single point (15 atoms, 7×7×7 k-mesh): 14 s on 16 vCPUs (AMD EPYC).", "Together these used 12 vCPU-minutes."]}}